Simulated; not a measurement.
{"formula": "In2UBr4Cl2", "space_group": "C2/m", "property": "orbital make-up of the electronic states", "method": {"name": "r²SCAN+U (U = 1 eV on uranium), with Löwdin's projections of the states", "program": "dft", "known_error": "We haven't tested it with a U on an f shell, and without a U another choice of orbitals often changes a share by 10 to 60% of itself, and typically moves a centre by 0.1 eV, or by 0.3 for an early metal's d and 0.7 for a metal's p."}, "notes": ["The DFT code projects the states on free atoms' orbitals, made orthogonal by Löwdin's method, and our own script averages over energy, so counts and shares are approximate.", "A shell's centre is the mean energy of the middle 80% of its filled states, over all its element's atoms, and its marks are the means around their 10% and 90% points. Its count includes its share of the bonds, so a formally empty shell has one too.", "Energies are from the valence-band top, and states are counted down to −12 eV, or −17 for In 5s, In 5p, U 6d, Br 4p and Cl 3p. A shell may have gaps between its marks, so its centre is a mean and needn't be a level. Weight in a distant band can pull a mark far out, and the centre too.", "The U lowers the filled states of the shell that it acts on and raises the empty ones, so these figures depend on its size.", "In reality the 5f states of U are much changed by spin–orbit coupling and by correlation, which are left out, so their figures are only a rough guide.", "The shares of the highest filled and the lowest empty state are means over any states that are degenerate with them. Those within 0.3 eV can differ, since a flatter band nearby can outweigh that state.", "The rest of the states lies in shells that aren't named, such as most elements' outer s, or in no orbital, as between the atoms. Most metals' empty p shells aren't projected on, so their neighbours' counts and shares take in part of that weight.", "The d shell of U is wide enough to take in part of the neighbours' states, so its weight in the filled states can be too high.", "These states are calculated without spin–orbit coupling, which would split Br 4p and In 5p.", "The remaining notes are on the crystal's structure and ground state.", "The ground state's moments on uranium are the spins alone, without the orbital moments that spin–orbit coupling brings. The real moments on uranium, and their order, may be quite different, or they may vanish.", "In our tests on UO₂, CeO₂ and CeF₃, the gap in r²SCAN+U was about 1 to 3 eV too narrow (against the measured gaps in Chen and Kaltsoyannis, J. Phys. Chem. C 126, 11426, 2022; Lukens et al., Chemical Science, 2023; and Itoh et al., Journal of Luminescence, 2009).", "With spin–orbit coupling a gap in r²SCAN+U is usually too narrow, so it needn't be nearer the real one than the gap without.", "r²SCAN+U can choose the wrong magnetic order, or give one to a crystal that really has none."], "caution": "The crystal's structure or ground state is in some doubt; see the notes after the results.", "values": {"filled_shells": {"In 5s": {"electrons_per_atom": 1.9, "centre_eV": -2.12, "lower_mark_eV": -4.2, "upper_mark_eV": -0.5}, "In 5p": {"electrons_per_atom": 0.7, "centre_eV": null, "lower_mark_eV": null, "upper_mark_eV": -0.8}, "U 6d": {"electrons_per_atom": 2.2, "centre_eV": null, "lower_mark_eV": null, "upper_mark_eV": -2.0}, "U 5f": {"electrons_per_atom": 2.8, "centre_eV": -0.78, "lower_mark_eV": -2.3, "upper_mark_eV": -0.1}, "Br 4p": {"electrons_per_atom": 5.3, "centre_eV": -2.06, "lower_mark_eV": -3.4, "upper_mark_eV": -1.0}, "Cl 3p": {"electrons_per_atom": 5.3, "centre_eV": -2.56, "lower_mark_eV": -3.9, "upper_mark_eV": -1.6}}, "shares_within_0.3_eV_of_the_valence_band_top_percent": {"U 5f": 73, "Br 4p": 18, "In 5s": 5, "Cl 3p": 3, "In 5p": 1, "the rest": 1}, "shares_within_0.3_eV_of_the_conduction_band_bottom_percent": {"U 5f": 84, "Br 4p": 7, "Cl 3p": 6, "In 5p": 1, "the rest": 2}, "shares_of_the_highest_filled_state_percent": {"U 5f": 53, "Br 4p": 26, "In 5s": 16, "Cl 3p": 2, "In 5p": 2, "the rest": 1}, "shares_of_the_lowest_empty_state_percent": {"U 5f": 86, "Cl 3p": 8, "Br 4p": 3, "In 5p": 1, "the rest": 2}, "other_spins_edge_below_the_valence_band_top_eV": 0.33, "other_spins_edge_above_the_conduction_band_bottom_eV": 0.93, "top_and_bottom_have_opposite_spins": false}, "structure": {"cell": {"a": 12.882, "b": 7.694, "c": 6.551, "beta": 99.12}, "sites": [["In", "4i", 0.2994, 0, 0.7582], ["U", "2a", 0, 0, 0], ["Br", "8j", 0.1115, 0.252, 0.8111], ["Cl", "4i", 0.1492, 0, 0.3153]], "relaxed_in": "r²SCAN+U (U = 1 eV on uranium)", "starting_structure": "a calculated one from the Alexandria database"}, "ground_state": {"method": "r²SCAN+U", "program": "dft", "energy_above_hull_meV_per_atom": 76, "magnetic_order": "ferromagnetic", "kind_of_order_is_decided_in_this_method": false}, "notes_on_the_results": {"notes": ["Part of In 5p lies far down, among the s bands, which pull its lower mark down to −14.3 eV, and can pull its centre too, which comes out at −3.96 eV, so neither is given as a value.", "Part of U 6d lies far down, among the s bands, which pull its lower mark down to −14.6 eV, and can pull its centre too, which comes out at −4.73 eV, so neither is given as a value.", "The remaining notes are on the crystal's structure and ground state.", "The magnetic order is undecided, since the lowest states are too close to rank with confidence.", "The gap depends on the order: in r²SCAN+U and on the same k-points, another state, with opposed spins and no net moment, has a gap that is 0.09 eV wider.", "The electrons with a U may settle in several states, and this is the lowest that a search found in this cell."]}, "run_times": {"this_property": ["r²SCAN+U single point with density of states (9 atoms, 4×4×4 k-mesh, 9×9×9 k-mesh for the density of states, spin-polarised): 92 s on 16 vCPUs (Intel Xeon)."]}}